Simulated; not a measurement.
{"formula": "Sn2IF3", "space_group": "C222_1", "property": "spin–orbit splittings at the band edges", "method": {"name": "r²SCAN with spin–orbit coupling", "program": "dft", "known_error": "In our tests on 11 semiconductors with no atom heavier than tellurium, r²SCAN's split-off energies were typically 5% under the measured ones (in Carrier and Wei, arXiv:cond-mat/0403409), while its gaps are usually too narrow, and its spin splittings have had only one test against measurement (Sakano et al., arXiv:1205.3005)."}, "notes": ["The bands, and so the gap, were made self-consistent with spin–orbit coupling, with no atom moved.", "Coordinates of k are in the reciprocal axes of the conventional cell.", "The remaining notes are on the crystal's structure and ground state.", "The gap of a halide in r²SCAN is typically 25 to 35% too narrow, by our tests.", "With spin–orbit coupling a gap in r²SCAN is usually too narrow, so it needn't be nearer the real one than the gap without."], "values": {"r²SCAN_gap_without_the_coupling_eV": 2.85, "r²SCAN_gap_with_the_coupling_eV": 2.74, "valence_top_at": "zone-boundary point k = (0, 1, 0)", "conduction_bottom_at": "Γ", "valence_spin_splitting_meV": 0, "valence_spin_splitting_coefficient_α_eV_Å": "under 0.05", "conduction_spin_splitting_meV": 0, "conduction_spin_splitting_coefficient_α_eV_Å": 0.1}, "structure": {"cell": {"a": 4.418, "b": 14.121, "c": 9.008}, "sites": [["Sn", "8c", 0.0528, 0.141, 0.0382], ["I", "4b", 0, 0.4989, 0.25], ["F", "4b", 0, 0.2068, 0.25], ["F", "8c", -0.0079, 0.2884, 0.9591]], "relaxed_in": "r²SCAN", "starting_structure": "a calculated one from the Materials Project"}, "ground_state": {"method": "r²SCAN", "program": "dft", "energy_above_hull_meV_per_atom": 0, "magnetic_order": "none"}, "notes_on_the_results": {"notes": ["Without the coupling, neither edge is a threefold level that lies clear of the other bands, so no split-off energy is given.", "Spins at the valence edge: the band's two branches lie within 1 meV of each other. Near the zone-boundary point k = (0, 1, 0) they have no splitting that is linear in k, or one with a coefficient under 0.05 eV Å. The fit gives about 0.022, which is too small to be resolved here.", "Spins at the conduction edge: the band's two branches lie within 1 meV of each other. Near Γ they part by 2αk, with a linear coefficient α of 0.10 eV Å along [0 1 0] and next to nothing across it. The spins keep mostly to one axis, along [0 1 0]. Their component along it makes up 95% of their squared length, with each direction of k weighted by its splitting squared. Rashba's pattern makes up 0% of the spins' squared length, with the same weights."]}, "run_times": {"this_property": ["r²SCAN+SOC single point with band energies (12 atoms, 45 k-points, with a search for the band edges over many further k-points): 47 s on 16 vCPUs (AMD EPYC)."]}}